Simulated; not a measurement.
{"formula": "GeSi", "space_group": "F-43m", "property": "a dopant's or impurity's charge states, levels and formation energy", "of": {"defect": "Er on Ge's site"}, "series": ["Guests on Ge's site in GeSi (F-43m)", "Er on Ge's site in different crystals"], "results": {"r²SCAN": {"method": {"name": "r²SCAN supercell at one k-point, searched from several starting structures in PBEsol, corrected for its size, and set against HSE06's band edges, with the energies of the states that are stable or nearly so from a larger supercell of 128 atoms at four k-points, with the 4f electrons of Er held in the core, as many as Er³⁺ has", "program": "VASP 6.6.1 for the supercells and the alignment of the band edges, and our DFT code for the host's permittivities, gap in HSE06 and competing phases, with our own scripts for the search, the relaxations and the size correction", "known_error": "As it's run here, 23 levels of single acceptors were 0.20 eV from measured ones on average, or 48% of their mean depth, and mostly too deep. It gave no value for 1 more, which may be the harder ones. The tests of the method as it's run here weren't blind: the calculation, and our rules for which values count, were refined after results on those cases had been seen, though nothing was fitted to them. With earlier builds and no larger supercell, a blind test missed our pass mark on 15 acceptors, whose depths were 0.20 eV from measured ones on average (75% of the mean depth), and mostly too large. Any level at which the 4f shell of Er gains or loses an electron is missing, and so is any charge that needs one. Formation energies were checked only for 8 interstitial 3d metals in Si, and were 0.43 eV (16%) from measured ones on average, and mostly too low.", "formation_energies": "They are VASP's, all raised by 0.04 eV, which is our DFT code's difference from it on single points at a charge of −1, each with its own elements. That is because VASP's PAW files here are lighter."}, "values": {"host_band_gap_in_HSE06_eV": 1.09, "stable_charges": [1, 0, -1], "transition_levels": [{"charges": "+1/0", "above_valence_band_eV": 0.22, "below_conduction_band_eV": 0.87}, {"charges": "0/-1", "above_valence_band_eV": 0.33, "below_conduction_band_eV": 0.76}], "formation_energy_with_fermi_level_at_valence_band_top_eV": {"+1": 2.2, "0": 2.42, "-1": 2.75}, "formation_energy_with_fermi_level_in_mid_gap_eV": 2.2, "growth_for_these_energies": {"chemical_potentials_from_elements_at_0_K_eV": {"Er": 0.0, "Ge": 0.0}}, "unpaired_electrons_outside_4f_shells": {"+1": 0, "0": 1, "-1": 0}, "capture_of_a_carrier": {"check_of_the_relaxation_energy": {"method": "r²SCAN in VASP, on its own structures, corrected for each cell's size", "in_the_first_supercell_at_one_k_point_eV": 0.2, "in_128_atoms_with_four_k_points_eV": 0.21}, "charge_before": 0, "captures": "electron", "zero_phonon_line_eV": 0.76, "relaxation_energy_eV": 0.2, "mean_phonon_energy_meV": 22, "huang_rhys_factor": 9.3, "classical_barrier_to_nonradiative_capture_eV": 0.39, "emission_peak_if_radiative_eV": 0.56, "emission_width_at_300_K_eV": 0.25}}, "bader_charges": {"method": "Bader's partition of r²SCAN's density in our DFT code, on VASP's structures and spins, in units of e. They are usually much smaller than formal charges.", "by_the_cell's_charge": {"+1": {"guest": 1.48, "atom_that_it_replaces": -0.35, "nearest_neighbours": [{"element": "Si", "count": 4, "mean_charge": 0.01, "in_the_perfect_crystal": 0.35}]}, "0": {"guest": 1.56, "atom_that_it_replaces": -0.35, "nearest_neighbours": [{"element": "Ge", "count": 2, "mean_charge": -0.51, "in_the_perfect_crystal": -0.35}, {"element": "Si", "count": 4, "mean_charge": 0.0, "in_the_perfect_crystal": 0.35}]}, "−1": {"guest": 1.57, "atom_that_it_replaces": -0.35, "nearest_neighbours": [{"element": "Ge", "count": 3, "mean_charge": -0.57, "in_the_perfect_crystal": -0.35}, {"element": "Si", "count": 4, "mean_charge": 0.0, "in_the_perfect_crystal": 0.35}]}}}, "second_code": {"method": "Our DFT code repeated the stable states in r²SCAN as single points on VASP's structures and spins, with its own PAW files and its own energies of the elements. It then searched each for a lower electronic state, with the spin free and the atoms held. The structures, the band edges, any change in a larger supercell and any hydrogen-like estimate are taken from the first calculation, so those aren't checked.", "levels_above_valence_band": {"(+1/0)": {"VASP_eV": 0.22, "dft_eV": 0.23, "difference_as_percent_of_the_gap": 0.8}, "(0/−1)": {"VASP_eV": 0.33, "dft_eV": 0.33, "difference_as_percent_of_the_gap": 0.2}}, "formation_energy_from_the_elements_in_mid_gap": {"VASP_eV": 2.17, "dft_eV": 2.2, "difference_as_percent": 1.6}, "search_by_charge": {"+1": "It found no state more than 0.05 eV lower.", "0": "It found no state more than 0.05 eV lower.", "−1": "It found no state more than 0.05 eV lower."}}}, "HSE06": {"method": {"name": "HSE06 supercell at one k-point, with the atoms relaxed from where r²SCAN left them after a search in PBEsol, and corrected for its size, with r²SCAN's changes of energy in a larger supercell of 128 atoms at four k-points, with the 4f electrons of Er held in the core, as many as Er³⁺ has", "program": "Our DFT code, after the semilocal runs in VASP 6.6.1, with our own scripts for the search, the relaxations and the size correction", "known_error": "As it's run here, 22 levels of single acceptors were 0.12 eV from measured ones on average, or 29% of their mean depth. It gave no value for 2 more, which may be the harder ones. The tests of the method as it's run here weren't blind: the calculation, and our rules for which values count, were refined after results on those cases had been seen, though nothing was fitted to them. Any level at which the 4f shell of Er gains or loses an electron is missing, and so is any charge that needs one."}, "values": {"host_band_gap_eV": 1.09, "stable_charges": [1, 0, -1], "transition_levels": [{"charges": "+1/0", "above_valence_band_eV": 0.16, "below_conduction_band_eV": 0.93}, {"charges": "0/-1", "above_valence_band_eV": 0.25, "below_conduction_band_eV": 0.85}], "capture_of_a_carrier": {"check_of_the_relaxation_energy": {"method": "r²SCAN in VASP, on its own structures, corrected for each cell's size", "in_the_first_supercell_at_one_k_point_eV": 0.2, "in_128_atoms_with_four_k_points_eV": 0.21}, "charge_before": 0, "captures": "electron", "zero_phonon_line_eV": 0.85, "relaxation_energy_eV": 0.27, "mean_phonon_energy_meV": 23, "huang_rhys_factor": 12.2, "classical_barrier_to_nonradiative_capture_eV": 0.3, "emission_peak_if_radiative_eV": 0.57, "emission_width_at_300_K_eV": 0.29}}}, "DD-RSH-CAM": {"method": {"name": "DD-RSH-CAM supercell at one k-point, with the atoms relaxed from where r²SCAN left them after a search in PBEsol, and corrected for its size, with r²SCAN's changes of energy in a larger supercell of 128 atoms at four k-points, with the 4f electrons of Er held in the core, as many as Er³⁺ has", "program": "Our DFT code, after the semilocal runs in VASP 6.6.1, with our own scripts for the search, the relaxations and the size correction", "known_error": "As it's run here, 20 levels of single acceptors were 0.53 eV from measured ones on average, or 122% of their mean depth, and mostly too deep. We count that as a miss. It gave no value for 4 more, which may be the harder ones. The tests of the method as it's run here weren't blind: the calculation, and our rules for which values count, were refined after results on those cases had been seen, though nothing was fitted to them. Any level at which the 4f shell of Er gains or loses an electron is missing, and so is any charge that needs one."}, "values": {"host_band_gap_eV": 1.01, "stable_charges": [1, 0, -1], "transition_levels": [{"charges": "+1/0", "above_valence_band_eV": 0.12, "below_conduction_band_eV": 0.88}, {"charges": "0/-1", "above_valence_band_eV": 0.23, "below_conduction_band_eV": 0.77}], "capture_of_a_carrier": {"check_of_the_relaxation_energy": {"method": "r²SCAN in VASP, on its own structures, corrected for each cell's size", "in_the_first_supercell_at_one_k_point_eV": 0.2, "in_128_atoms_with_four_k_points_eV": 0.21}, "charge_before": 0, "captures": "electron", "zero_phonon_line_eV": 0.77, "relaxation_energy_eV": 0.26, "mean_phonon_energy_meV": 22, "huang_rhys_factor": 11.9, "classical_barrier_to_nonradiative_capture_eV": 0.24, "emission_peak_if_radiative_eV": 0.51, "emission_width_at_300_K_eV": 0.28}}}}, "formation_energy_from_the_elements_in_mid_gap": {"about": "The guest comes from its element at 0 K, and any atom that it replaces returns to its own, so no compound limits their chemical potentials. The Fermi level is in the middle of HSE06's gap, and each method has its own lowest charge there. The elements have r²SCAN's structures and magnetic orders in each method, but for weak moments and moves worth under 0.05 eV, and any change that r²SCAN found in a larger supercell is added in each. Unless it's noted otherwise, the r²SCAN and rev-vdW-DF2 values are VASP's, shifted by our DFT code's difference from it on single points in r²SCAN. The HSE06 value comes from the same code and supercells as its levels, with no dispersion forces. The rev-vdW-DF2 value comes from single points in VASP on r²SCAN's structures and spins, at each charge within 0.5 eV of the lowest in r²SCAN. HSE06's and rev-vdW-DF2's formation energies haven't been checked against measurements. The 4f electrons of Er are held in the core, in the metal too, which may move all these values alike by some tenths of an eV.", "r²SCAN": {"program": "VASP, shifted towards our DFT code", "charge": -1, "energy_eV": 2.2}, "HSE06": {"program": "our DFT code", "charge": -1, "energy_eV": 2.22, "by_charge_with_fermi_level_at_valence_band_top_eV": {"+1": 2.36, "0": 2.52, "−1": 2.77}}, "rev-vdW-DF2": {"program": "VASP, shifted towards our DFT code", "charge": -1, "energy_eV": 1.83}, "agreement": {"on_the_sign": "they agree", "spread_eV": 0.39, "spread_as_percent_of_the_mean_size": 19}}, "explaining_quantities": {"about": "These are for the first supercell, and the charges that came out stable, except those whose energy is only an estimate. Each functional relaxes from the last one's structure, and stops once it's predicted to gain under 8 meV more (16 in r²SCAN, after its first step), so distances may be a few hundredths of an Å off its own minimum, or still the last one's. One k-point can split bonds that should be equal, by as much as 6% for a soft centre in a narrow gap, and so a splitting of that size doesn't show a real distortion. A guest's move off its site may be false too. Orbitals are Kohn–Sham ones at the supercell's one k-point, which misses the band edges, and count from that functional's own valence-band top with no correction for the cell's charge, so they aren't transition levels. The nearest atoms needn't all be bonded.", "host_band_edges_on_r²SCAN's_structure_with_the_mean_potentials_aligned": {"r²SCAN": {"valence_band_top_eV": 0.0, "conduction_band_bottom_eV": 0.78}, "HSE06": {"valence_band_top_eV": -0.21, "conduction_band_bottom_eV": 0.89}}, "host_static_permittivity_in_r²SCAN_principal_values": [13.0, 13.0, 13.0], "r²SCAN": {"moments_and_shares": "within VASP's atomic spheres", "nearest_atoms_of_the_replaced_atom_Å": {"Si": [2.4, 2.4, 2.41, 2.4]}, "by_charge": {"+1": {"nearest_atoms_Å": {"Si": [2.65, 2.67, 2.83, 2.82]}, "largest_move_of_a_host_atom_Å": 0.72, "the_cell's_moment_μB": 0, "highest_filled_orbital": {"eV": -0.37, "percent_on_the_guest": 4}, "lowest_empty_orbital": {"eV": 0.7, "percent_on_the_guest": 23}}, "0": {"nearest_atoms_Å": {"Si": [2.7, 2.82, 2.82, 2.83], "Ge": [3.2, 3.2]}, "guest_off_its_site_Å": 1.03, "largest_move_of_a_host_atom_Å": 1.27, "the_cell's_moment_μB": 1, "moment_on_the_guest_μB": 0.1, "highest_filled_orbital": {"eV": 0.11, "percent_on_the_guest": 16}, "lowest_empty_orbital": {"eV": 0.44, "percent_on_the_guest": 17}}, "-1": {"nearest_atoms_Å": {"Si": [2.72, 2.79, 2.81, 2.92], "Ge": [3.12, 3.15, 3.3]}, "guest_off_its_site_Å": 1.04, "largest_move_of_a_host_atom_Å": 1.52, "the_cell's_moment_μB": 0, "highest_filled_orbital": {"eV": -0.02, "percent_on_the_guest": 13}, "lowest_empty_orbital": {"eV": 1.09, "percent_on_the_guest": 32}}}}, "HSE06": {"moments_and_shares": "Hirshfeld's and Voronoi's, in our DFT code", "nearest_atoms_of_the_replaced_atom_Å": {"Si": [2.4, 2.4, 2.41, 2.4]}, "by_charge": {"+1": {"nearest_atoms_Å": {"Si": [2.68, 2.69, 2.85, 2.86]}, "largest_move_of_a_host_atom_Å": 0.75, "the_cell's_moment_μB": 0, "highest_filled_orbital": {"eV": -0.44, "percent_on_the_guest": 6}, "lowest_empty_orbital": {"eV": 1.03, "percent_on_the_guest": 6}}, "0": {"nearest_atoms_Å": {"Si": [2.71, 2.81, 2.84, 2.85], "Ge": [3.2, 3.2]}, "guest_off_its_site_Å": 1.06, "largest_move_of_a_host_atom_Å": 1.27, "the_cell's_moment_μB": 1, "moment_on_the_guest_μB": 0.07, "highest_filled_orbital": {"eV": 0.15, "percent_on_the_guest": 6}, "lowest_empty_orbital": {"eV": 0.75, "percent_on_the_guest": 6}}, "-1": {"nearest_atoms_Å": {"Si": [2.74, 2.81, 2.83, 2.9], "Ge": [3.12, 3.15, 3.29]}, "guest_off_its_site_Å": 1.05, "largest_move_of_a_host_atom_Å": 1.51, "the_cell's_moment_μB": 0, "highest_filled_orbital": {"eV": -0.01, "percent_on_the_guest": 5}, "lowest_empty_orbital": {"eV": 1.45, "percent_on_the_guest": 15}}}}, "DD-RSH-CAM": {"moments_and_shares": "Hirshfeld's and Voronoi's, in our DFT code", "nearest_atoms_of_the_replaced_atom_Å": {"Si": [2.4, 2.4, 2.41, 2.4]}, "by_charge": {"+1": {"nearest_atoms_Å": {"Si": [2.69, 2.7, 2.86, 2.86], "Ge": [3.33, 3.34]}, "largest_move_of_a_host_atom_Å": 0.76, "the_cell's_moment_μB": 0, "highest_filled_orbital": {"eV": -0.41, "percent_on_the_guest": 1}, "lowest_empty_orbital": {"eV": 1.03, "percent_on_the_guest": 6}}, "0": {"nearest_atoms_Å": {"Si": [2.71, 2.82, 2.85, 2.85], "Ge": [3.18, 3.19]}, "guest_off_its_site_Å": 1.09, "largest_move_of_a_host_atom_Å": 1.29, "the_cell's_moment_μB": 1, "moment_on_the_guest_μB": 0.07, "highest_filled_orbital": {"eV": 0.15, "percent_on_the_guest": 6}, "lowest_empty_orbital": {"eV": 0.74, "percent_on_the_guest": 6}}, "-1": {"nearest_atoms_Å": {"Si": [2.74, 2.81, 2.83, 2.9], "Ge": [3.1, 3.13, 3.28]}, "guest_off_its_site_Å": 1.08, "largest_move_of_a_host_atom_Å": 1.53, "the_cell's_moment_μB": 0, "highest_filled_orbital": {"eV": -0.03, "percent_on_the_guest": 5}, "lowest_empty_orbital": {"eV": 1.35, "percent_on_the_guest": 15}}}}}, "structure": {"host": {"relaxed_in": "r²SCAN", "relaxed_by": "our DFT code", "cell": {"a": 5.547}, "sites": [["Ge", "4a", 0, 0, 0], ["Si", "4c", 0.25, 0.25, 0.25]], "starting_structure": "a calculated one from the Materials Project"}, "defect_in_r²SCAN": {"supercell_vectors_Å": [[-8.32, 0.0, 8.32], [0.0, 8.32, 8.32], [-8.32, 8.32, 0.0]], "the_16_nearest_atoms_from_the_guest_by_charge_Å": {"+1": [["Si", 1.84, -0.54, -1.83], ["Si", -1.83, -0.62, 1.84], ["Si", 1.27, 2.22, 1.21], ["Si", -1.21, 2.22, -1.26], ["Ge", -2.84, -1.78, -0.01], ["Ge", 0.01, -1.78, 2.85], ["Ge", 0.06, -1.77, -2.89], ["Ge", 2.89, -1.77, -0.05], ["Si", -1.31, -3.07, -1.37], ["Si", 1.38, -3.08, 1.32], ["Ge", -2.7, 1.06, -2.77], ["Ge", 2.78, 1.06, 2.71], ["Ge", -2.84, 1.21, 2.83], ["Ge", 2.94, 1.17, -2.94], ["Si", -4.14, -0.34, -1.43], ["Si", 1.43, -0.34, 4.14]], "0": [["Si", 1.88, -0.41, -1.89], ["Si", 1.52, 2.17, 0.96], ["Si", -0.97, 2.17, -1.52], ["Si", -1.85, -1.08, 1.84], ["Ge", 0.33, -1.91, 2.55], ["Ge", -2.55, -1.91, -0.34], ["Ge", -2.39, 1.17, 2.38], ["Ge", 3.1, -1.81, -0.36], ["Ge", 0.35, -1.81, -3.12], ["Si", 1.69, -3.19, 1.03], ["Si", -1.03, -3.19, -1.71], ["Ge", 3.05, 0.99, 2.43], ["Ge", -2.43, 0.99, -3.06], ["Si", 1.71, -0.42, 3.85], ["Si", -3.86, -0.43, -1.73], ["Ge", 0.37, 3.71, 2.41]], "-1": [["Si", 1.83, -0.53, -1.94], ["Si", 1.68, 2.1, 0.77], ["Si", -0.85, 2.05, -1.72], ["Si", -1.84, -1.47, 1.72], ["Ge", 0.48, -2.06, 2.3], ["Ge", -2.33, -2.02, -0.61], ["Ge", -2.28, 0.89, 2.21], ["Ge", 3.22, -1.97, -0.58], ["Ge", 0.49, -1.97, -3.33], ["Si", 1.85, -3.37, 0.82], ["Ge", 3.17, 0.85, 2.22], ["Si", -0.89, -3.37, -1.96], ["Ge", -2.3, 0.85, -3.26], ["Si", 1.83, -0.58, 3.63], ["Si", -3.72, -0.58, -1.93], ["Ge", 0.48, 3.57, 2.23]]}}}, "notes": {"on all the methods": ["Charges from +1 to −1 were calculated, in a supercell of 54 atoms whose images lie 11.8 Å apart. There, at one mean-value k-point, away from Γ, VASP relaxed 52 defect structures with PBEsol, and then, with r²SCAN, the best at each charge that the defect held. A relaxation stops, often at its first step in the second functional, once it is predicted to gain under 4 meV more in the first or 8 meV in the second (16 after its first step), and that gain is counted. One that runs out of steps may have up to 50 meV left. The size correction (after Kumagai and Oba) uses a static permittivity of 13.0. Of the structures in PBEsol, 36 began from random distortions, at charges of +1, 0 and −1, and one of these came to no usable end. Where PBEsol left other forms near the best there, the lowest few were relaxed in r²SCAN too. Last, five in PBEsol began from the best structure of a nearby charge. That stage found no clearly lower state that is counted. Since the first supercell's size can decide between close structures, three more of them, at a charge of 0, were relaxed in r²SCAN in a larger one too. No clearly lower state came of that.", "The 4f electrons of Er are held in the core, so any band edge, level or trapping that they would bring is left out.", "At a charge of +1 and 0 the larger supercell changed the energy by far more than is usual, so the two cells may have relaxed to different structures, and the energies and levels there are less sure.", "Only the nearest neighbours are listed, so longer bonds may be left out.", "Every value leaves out spin–orbit coupling, which in r²SCAN narrows the host's gap by 0.06 eV (7%).", "The host was relaxed with its symmetry kept. On a coarser k-mesh that both codes took, VASP's gap with the supercell's PAW files differs from our DFT code's in HSE06 by +0.009 eV (+0.9%), and in DD-RSH-CAM by +0.058 eV (+5.8%). The conduction-band bottom is set by our DFT code's gap, so depths below it from VASP's cells would change by as much against VASP's own.", "DD-RSH-CAM's share of exact exchange comes from the electronic permittivity in r²SCAN, and wasn't made self-consistent. Fitted to the screening in the random-phase approximation on r²SCAN's bands, its inverse range is 1.22 Å⁻¹.", "The search can still miss a lower structure. In 91 settled defects of a random sample, twelve further random starting structures at each charge that they held lowered the least energy at some Fermi level by over 0.1 eV in 11, in r²SCAN's first supercell. The median of those falls was 0.4 eV (17% of the gap), and the largest 1.9 eV. Counting unstable charges too, 27 of 424 states fell by over 0.1 eV. This record's values include no such further random structures.", "To scale any error here, 0.1 eV is 9.1% of this crystal's gap in HSE06. The tests and other runs of ours that the methods' notes cite mostly used earlier builds of the programs."], "on r²SCAN": ["Aligned by the mean electrostatic potential, HSE06's valence-band top lies 0.21 eV below r²SCAN's, and its conduction-band bottom 0.11 eV above r²SCAN's, whose gap is 0.78 eV with the supercell's settings. Unless it is said below, a deep level stays put while those edges move, so its depth changes by that edge's shift.", "With r²SCAN, VASP also relaxed the states that are stable or nearly so in a larger supercell, of 128 atoms whose images lie 15.7 Å apart, and corrected them likewise. That changed their energies by +0.90 eV at +1, +0.63 eV at 0 and +0.43 eV at −1. In that cell they and the perfect crystal were last relaxed with four k-points in place of one, which by itself changed their energies by up to 0.41 eV. The results include those changes, while the structures and the relaxation that follows a capture are the first cell's. Any other charge takes the change of the nearest one that was repeated. Counting from the valence-band top, the first cell alone gave (+1/0) at 0.49 eV; (0/−1) at 0.53 eV. A still larger cell might move (+1/0), (0/−1) and the formation energy by up to as much again, either way.", "At a charge of −1, it has 4 Si at 2.72 to 2.92 Å and 3 Ge at 3.12 to 3.30 Å, where Ge had 4 Si at 2.40 Å, and lies 1.0 Å off the site, and one Si atom has moved 1.5 Å away from the defect's site. At a charge of 0, with one unpaired electron and 59% of the atoms' spin on one Er, two Si and two Ge, it has 4 Si at 2.70 to 2.83 Å and 2 Ge at 3.20 Å, where Ge had 4 Si at 2.40 Å, and lies 1.0 Å off the site, and one Si atom has moved 1.3 Å away from the defect's site. At a charge of +1, it has 4 Si at 2.65 to 2.83 Å, where Ge had 4 Si at 2.40 Å, and lies 1.0 Å off the site, and 2 Si atoms have moved 0.6 to 0.7 Å away from the defect's site.", "At a charge of 0 the defect can capture an electron from the conduction-band bottom, which frees 0.76 eV. The atoms then move, by 4.9 amu^½ Å in mass-weighted distance, and give 0.20 eV to phonons, so the emission peaks at 0.56 eV. By the forces that set off that motion, the phonons' mean energy is 22 meV, and so the Huang–Rhys factor is 9.3. That makes the band 0.16 eV wide at half its height in the cold, and 0.25 eV at 300 K. The two states' parabolas cross 0.39 eV up, which is the classical barrier to capture without light. Any error in HSE06's gap passes into these energies. Stiff modes rule the phonons' mean energy, so the Huang–Rhys factor is a lower bound. This isn't the light of a transition within Er's own d or f shells, which wasn't calculated. In our tests of an earlier version of this method in GaN, emission peaks were 0.15 to 0.9 eV too low, or 4 to 26% of its gap.", "The charge 0 is stable by only 0.05 eV, which is within this method's error, so it may not be stable at all.", "The formation energies count from the elements at 0 K, and not from a real growth, since a compound that limits that is held out so that predictions can be checked on it. So they don't tell how readily the defect forms, and may be below zero."], "on HSE06": ["Our DFT code then relaxed the perfect cell and three of the defect's structures in HSE06, on the same lattice. The perfect cell's atoms hardly moved. The valence-band top is the perfect cell's highest level, moved by HSE06's step from its k-point to the true top, and the gap of 1.1 eV is HSE06's by our DFT code.", "At each structure's end our DFT code searched for a lower electronic state, with the net spin free. The atoms were held in that search, so it can miss a state that is lower only once they have moved. For the states that count it found none more than 0.03 eV lower.", "With r²SCAN, VASP also relaxed the states that are stable or nearly so in a larger supercell, of 128 atoms whose images lie 15.7 Å apart, and corrected them likewise. That changed their energies by +0.90 eV at +1, +0.63 eV at 0 and +0.43 eV at −1. In that cell they and the perfect crystal were last relaxed with four k-points in place of one, which by itself changed their energies by up to 0.41 eV. HSE06 wasn't run in that cell, and its energies at those charges are given the same changes. A still larger cell might move a level by up to as much again, either way. Any other charge takes the change of the nearest one that was repeated.", "As the Fermi level rises through the gap, the defect's charge goes from +1 to 0, then −1. (+1/0) lies 0.16 eV above the valence-band top and 0.93 eV below the conduction-band bottom. (0/−1) lies 0.25 eV above the valence-band top and 0.85 eV below the conduction-band bottom.", "Counting from the valence-band top, the study from r²SCAN's energies, in the same gap, has (+1/0) at 0.22 eV; (0/−1) at 0.33 eV.", "At a charge of −1, it has 4 Si at 2.74 to 2.90 Å and 3 Ge at 3.12 to 3.29 Å, where Ge had 4 Si at 2.40 Å, and lies 1.1 Å off the site, and one Si atom has moved 1.5 Å away from the defect's site. At a charge of 0, with one unpaired electron, it has 4 Si at 2.71 to 2.85 Å and 2 Ge at 3.20 Å, where Ge had 4 Si at 2.40 Å, and lies 1.1 Å off the site, and one Si atom has moved 1.3 Å away from the defect's site. At a charge of +1, it has 4 Si at 2.68 to 2.86 Å, where Ge had 4 Si at 2.40 Å, and lies 1.0 Å off the site, and 2 Si atoms have moved 0.6 to 0.7 Å away from the defect's site.", "The defect's own relaxation in HSE06 gained 0.01 eV at +1, 0.01 eV at 0 and 0.01 eV at −1.", "At a charge of 0 the defect can capture an electron from the conduction-band bottom, which frees 0.85 eV. The atoms then move, by 5.2 amu^½ Å in mass-weighted distance, and give 0.27 eV to phonons, so the emission peaks at 0.57 eV. By the forces that set off that motion, the phonons' mean energy is 23 meV, and so the Huang–Rhys factor is 12. That makes the band 0.19 eV wide at half its height in the cold, and 0.29 eV at 300 K. The two states' parabolas cross 0.30 eV up, which is the classical barrier to capture without light. Any error in HSE06's gap passes into these energies. Stiff modes rule the phonons' mean energy, so the Huang–Rhys factor is a lower bound. This isn't the light of a transition within Er's own d or f shells, which wasn't calculated. This hybrid's light, as it's calculated here, wasn't checked against measurement.", "The charge 0 is stable by only 0.04 eV, which is within this method's error, so it may not be stable at all."], "on DD-RSH-CAM": ["Our DFT code then relaxed the perfect cell and three of the defect's structures in DD-RSH-CAM, on the same lattice. The perfect cell's atoms hardly moved. The valence-band top is the perfect cell's highest level, moved by DD-RSH-CAM's step from its k-point to the true top, and the gap of 1.0 eV is DD-RSH-CAM's by our DFT code. DD-RSH-CAM's share of exact exchange falls from 100% at short range to 8% at long range, which is the inverse of the crystal's electronic permittivity, and is half way between at 0.4 Å.", "At each structure's end our DFT code searched for a lower electronic state, with the net spin free. The atoms were held in that search, so it can miss a state that is lower only once they have moved. For the states that count it found none more than 0.03 eV lower.", "With r²SCAN, VASP also relaxed the states that are stable or nearly so in a larger supercell, of 128 atoms whose images lie 15.7 Å apart, and corrected them likewise. That changed their energies by +0.90 eV at +1, +0.63 eV at 0 and +0.43 eV at −1. In that cell they and the perfect crystal were last relaxed with four k-points in place of one, which by itself changed their energies by up to 0.41 eV. DD-RSH-CAM wasn't run in that cell, and its energies at those charges are given the same changes. A still larger cell might move a level by up to as much again, either way. Any other charge takes the change of the nearest one that was repeated.", "As the Fermi level rises through the gap, the defect's charge goes from +1 to 0, then −1. (+1/0) lies 0.12 eV above the valence-band top and 0.88 eV below the conduction-band bottom. (0/−1) lies 0.23 eV above the valence-band top and 0.77 eV below the conduction-band bottom.", "Counting from the valence-band top, the study from r²SCAN's energies, in HSE06's gap of 1.1 eV, has (+1/0) at 0.22 eV; (0/−1) at 0.33 eV. That puts (+1/0) 0.87 eV and (0/−1) 0.76 eV below HSE06's conduction-band bottom.", "At a charge of −1, it has 4 Si at 2.74 to 2.90 Å and 3 Ge at 3.10 to 3.28 Å, where Ge had 4 Si at 2.40 Å, and lies 1.1 Å off the site, and one Si atom has moved 1.5 Å away from the defect's site. At a charge of 0, with one unpaired electron and 46% of the atoms' spin on two Si, one Er and two Ge, it has 4 Si at 2.71 to 2.85 Å and 2 Ge at 3.18 Å, where Ge had 4 Si at 2.40 Å, and lies 1.1 Å off the site, and one Si atom has moved 1.3 Å away from the defect's site. At a charge of +1, it has 4 Si at 2.69 to 2.86 Å, where Ge had 4 Si at 2.40 Å, and lies 1.1 Å off the site, and 2 Si atoms have moved 0.7 to 0.8 Å away from the defect's site.", "The defect's own relaxation in DD-RSH-CAM gained 0.03 eV at +1, 0.02 eV at 0 and 0.01 eV at −1.", "At a charge of 0 the defect can capture an electron from the conduction-band bottom, which frees 0.77 eV. The atoms then move, by 5.4 amu^½ Å in mass-weighted distance, and give 0.26 eV to phonons, so the emission peaks at 0.51 eV. By the forces that set off that motion, the phonons' mean energy is 22 meV, and so the Huang–Rhys factor is 12. That makes the band 0.18 eV wide at half its height in the cold, and 0.28 eV at 300 K. The two states' parabolas cross 0.24 eV up, which is the classical barrier to capture without light. Any error in DD-RSH-CAM's gap passes into these energies. Stiff modes rule the phonons' mean energy, so the Huang–Rhys factor is a lower bound. This isn't the light of a transition within Er's own d or f shells, which wasn't calculated. This hybrid's light, as it's calculated here, wasn't checked against measurement.", "The charge 0 is stable by only 0.06 eV, which is within this method's error, so it may not be stable at all."]}, "run_times": ["HSE06 single point, with a search for lower states, in our DFT code (54 atoms): 322 s on 8 vCPUs (AMD EPYC).", "HSE06 relaxation, with a search for lower states, in our DFT code (54 atoms): 127 s on 8 vCPUs (AMD EPYC).", "HSE06 band edges of the host in our DFT code (2 atoms): 5 s on 16 vCPUs (AMD EPYC).", "HSE06 relaxation, with a search for lower states, in our DFT code, 3 runs (54 atoms): 13 to 19 s each on one H200.", "DD-RSH-CAM single point, with a search for lower states, in our DFT code (54 atoms): 313 s on 8 vCPUs (AMD EPYC).", "DD-RSH-CAM relaxation, with a search for lower states, in our DFT code (54 atoms): 155 s on 8 vCPUs (AMD EPYC).", "DD-RSH-CAM band edges of the host in our DFT code (2 atoms): 14 s on 16 vCPUs (AMD EPYC).", "DD-RSH-CAM relaxation, with a search for lower states, in our DFT code, 3 runs (54 atoms): 22 to 24 s each on one H200.", "HSE06 single point, with a search for lower states, in our DFT code (54 atoms): 12 s on one H200.", "DD-RSH-CAM single point, with a search for lower states, in our DFT code (54 atoms): 16 s on one H200.", "HSE06 single point of a reference in our DFT code, 2 runs (2 atoms): 21 to 37 s each on 8 vCPUs (AMD EPYC).", "r²SCAN single point, with a search for lower states, in our DFT code, 4 runs (54 atoms): 86 to 121 s each on 8 vCPUs (Intel Xeon).", "r²SCAN single point of a reference in our DFT code, 2 runs (2 atoms): 3 to 5 s each on 8 vCPUs (AMD EPYC)."]}